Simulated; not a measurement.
{"formula": "Cs2PtPo2", "space_group": "Immm", "property": "effective masses", "method": {"name": "r²SCAN+rVV10 without spin–orbit coupling or phonons, as the bare bands' conductivity masses, averaged over each edge's carriers at 300 K", "program": "The DFT code and BoltzTraP2 26.3.1", "known_error": "Without spin–orbit coupling, masses in compounds of Tl, Pb, Bi, Po or At can be far off, and in our tests on two lead chalcogenides were about four times the measured ones or more."}, "notes": ["A carrier's mass is the harmonic mean over directions.", "The distance to the next band is the least at one k-point, among the states within 0.1 eV of the edge.", "Spin–orbit coupling on its heavy atoms can change the masses markedly.", "Coordinates of k are in the reciprocal axes of the conventional cell.", "The remaining notes are on the crystal's structure and ground state.", "Nearly all the compounds of Po from which the hull is built are copies of like elements' compounds, so a missing competing phase is likelier than usual.", "Without spin–orbit coupling, the gap in r²SCAN+rVV10 of a compound of Pb, Bi or Po can be far wider than the real one, as it is in PbTe and Bi₂Te₃.", "With spin–orbit coupling a gap in r²SCAN+rVV10 is usually too narrow, so it needn't be nearer the real one than the gap without."], "values": {"electron_mass_mₑ": 0.53, "electron_masses_by_direction_mₑ": {"along a": 0.35, "along b": 0.4, "along c": 3.2}, "electron_density_of_states_mass_mₑ": 1.7, "effective_density_of_conduction_states_at_300_K_per_cm3": 5.5e+19, "conduction_bottom_at": "near k = (0.27, 0.5, 0)", "distance_to_the_next_conduction_band_eV": 1.75, "hole_mass_mₑ": 1.0, "hole_masses_by_direction_mₑ": {"along b": 0.62, "along a": 1.2, "along c": 2.2}, "hole_density_of_states_mass_mₑ": 1.2, "effective_density_of_valence_states_at_300_K_per_cm3": 3.2e+19, "valence_top_at": "Γ", "distance_to_the_next_valence_band_eV": 0.19}, "structure": {"cell": {"a": 4.123, "b": 8.446, "c": 11.445}, "sites": [["Cs", "4i", 0, 0, 0.294], ["Pt", "2b", 0, 0.5, 0.5], ["Po", "4g", 0, 0.2146, 0]], "relaxed_in": "r²SCAN+rVV10", "starting_structure": "a calculated one, made by putting other elements into a structure from the Materials Project or the Crystallography Open Database, with its cell estimated from like compounds, by learned potentials and a fit to DFT's volumes"}, "ground_state": {"method": "r²SCAN+rVV10", "program": "dft", "energy_above_hull_meV_per_atom": 0, "magnetic_order": "none"}, "run_times": {"this_property": ["r²SCAN+rVV10 single point with band energies, 2 runs (5 atoms, 135 k-points): 26 s (bands at 1 k-point) and 38 s (bands at 54 k-points) on 4 vCPUs (Intel Xeon).", "r²SCAN+rVV10 single point with band energies, 5 runs (5 atoms, 135 k-points): from 8 s (bands at 250 k-points) to 10 s (bands at 320 k-points) on 16 vCPUs (AMD EPYC), summing to 44 s.", "BoltzTraP2, band interpolation and Boltzmann transport (5 atoms, 3 bands, 806 irreducible k-points): 32 s on 4 vCPUs (AMD EPYC).", "Together these used 18 vCPU-minutes."]}}